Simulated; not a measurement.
{"formula": "SrCaMgSbAs", "space_group": "Cmc2_1", "property": "lattice thermal conductivity", "of": {"temperature_K": 600}, "method": {"name": "the phonons' Boltzmann equation with three-phonon, four-phonon and isotope scattering, and wave-like tunnelling between branches, on forces from r²SCAN+rVV10", "program": "The DFT code, phono3py 4.13 and FourPhonon 1.3, with our own scripts for the force constants", "known_error": "In our test of r²SCAN near 300 K on 44 crystals that are bonded in three dimensions, it lay typically 13% above single crystals' measured values and 50% above polycrystals', and one in ten was off by a factor of 2."}, "notes": ["Sr and Ca are ordered here on sites with like surroundings, over which a real sample may mix them at random. The conductivity is the ordered model's. Scattering by disorder is left out, so the disordered alloy's may be several times lower, above all where it mixes unlike masses.", "The conductivity is a mean over directions, for the perfect lattice as it is at 0 K, whether or not that survives to this temperature.", "The force constants were fitted to the forces in 142 randomly displaced supercells, with Born charges found by perturbation theory with r²SCAN.", "The strongest bonds set the cubic forces' share, which says little of a loosely held atom.", "The carriers' medians are weighted by the heat that each mode carries, and that of the free path needn't be the product of the other two. These medians follow whichever modes still carry the heat, so more scattering can raise them.", "Branches are counted from the lowest at each wavevector.", "The phonons' mesh has 810 wavevectors, and a listed mode's share of the heat is that of all its equivalent wavevectors together. The modes nearest Γ also stand for the longer waves that the mesh misses, so their shares, and those of the lowest frequencies, depend on the mesh.", "Tunnelling between branches is in the conductivity, and is left out of the shares of the heat and of the medians.", "Wavevectors q are in the reciprocal axes of the conventional cell.", "The values leave out spin–orbit coupling.", "The remaining notes are on the crystal's structure and ground state.", "The gap in r²SCAN+rVV10 is typically 20 to 30% too narrow, by our tests.", "With spin–orbit coupling a gap in r²SCAN+rVV10 is usually too narrow, so it needn't be nearer the real one than the gap without."], "values": {"conductivity_W_per_m_K": 1.4, "conductivity_by_axis_W_per_m_K": {"a": 1.9, "b": 1.1, "c": 1.2}, "isotopically_pure_conductivity_W_per_m_K": 1.4, "conductivity_in_100_nm_grains_W_per_m_K": 1.1, "conductivity_by_axis_within_one_100_nm_grain_W_per_m_K": {"a": 1.5, "b": 0.93, "c": 0.96}, "frequency_below_which_heat_is_carried_in_100_nm_grains_cm-1": {"50%": 51, "90%": 105}, "percent_of_heat_by_the_lowest_three_branches_in_100_nm_grains": 67, "lattice_thermal_diffusivity_mm2_per_s": 1.0, "isochoric_heat_capacity_MJ_per_m3_K": 1.4, "heat_carriers": {"median_free_path_nm": 15, "median_speed_km_per_s": 2.1, "median_lifetime_ps": 5.9, "percent_of_heat_capacity_that_carries_half_the_heat": 1.2}, "frequency_below_which_heat_is_carried_cm-1": {"50%": 44, "90%": 99}, "percent_of_heat_by_frequency_cm-1": {"0 to 20": 11, "20 to 40": 32, "40 to 60": 24, "60 to 80": 15, "80 to 100": 8, "100 to 120": 4, "120 to 140": 2, "over 140": 3}, "percent_of_heat_by_branch": {"1": 25, "2": 22, "3": 26, "4": 5, "5": 5, "6": 5, "7 to 30": 13}, "modes_that_carry_the_most_heat": [{"branch": 3, "at": "q = (1/15, 0, 0)", "equivalent_wavevectors": 2, "frequency_cm-1": 24, "speed_km_per_s": 4.7, "lifetime_ps": 32, "percent_of_heat": 3.2}, {"branch": 3, "at": "q = (0, 0, 1/9)", "equivalent_wavevectors": 2, "frequency_cm-1": 18, "speed_km_per_s": 3.4, "lifetime_ps": 51, "percent_of_heat": 2.7}, {"branch": 1, "at": "q = (1/15, 0, 1/9)", "equivalent_wavevectors": 4, "frequency_cm-1": 15, "speed_km_per_s": 2.1, "lifetime_ps": 66, "percent_of_heat": 2.4}, {"branch": 3, "at": "q = (1/15, 0, 1/9)", "equivalent_wavevectors": 4, "frequency_cm-1": 32, "speed_km_per_s": 4.5, "lifetime_ps": 14, "percent_of_heat": 2.2}, {"branch": 3, "at": "q = (0, 1/3, 1/9)", "equivalent_wavevectors": 4, "frequency_cm-1": 33, "speed_km_per_s": 3.8, "lifetime_ps": 16, "percent_of_heat": 2.2}, {"branch": 3, "at": "q = (1/15, 1/3, 1/9)", "equivalent_wavevectors": 8, "frequency_cm-1": 43, "speed_km_per_s": 4.3, "lifetime_ps": 6.9, "percent_of_heat": 2.1}, {"branch": 2, "at": "q = (1/15, 1/3, 1/9)", "equivalent_wavevectors": 8, "frequency_cm-1": 24, "speed_km_per_s": 2.6, "lifetime_ps": 20, "percent_of_heat": 2.1}, {"branch": 3, "at": "q = (0, 1/3, 0)", "equivalent_wavevectors": 2, "frequency_cm-1": 27, "speed_km_per_s": 4.0, "lifetime_ps": 17, "percent_of_heat": 1.7}], "heat_capacity_weighted_anharmonic_linewidth_percent_of_frequency": 2.9, "cubic_forces_at_classical_thermal_displacements_percent_of_harmonic": 26, "four_phonon_percent_of_heat_carrying_phonons_scattering": 9, "tunnelling_percent_of_conductivity": 10}, "structure": {"cell": {"a": 4.494, "b": 17.094, "c": 7.605}, "sites": [["Sr", "4a", 0, 0.2106, 0], ["Ca", "4a", 0, 0.0344, 0.3557], ["Mg", "4a", 0, 0.4036, 0.1879], ["Sb", "4a", 0, 0.4348, 0.5639], ["As", "4a", 0, 0.1676, 0.5975]], "relaxed_in": "r²SCAN+rVV10", "starting_structure": "a calculated one from the Open Quantum Materials Database"}, "ground_state": {"method": "r²SCAN+rVV10", "program": "dft", "energy_above_hull_meV_per_atom": 0, "magnetic_order": "none"}, "notes_on_the_results": {"notes": ["The conductivity would be 9% higher without four-phonon scattering, and 1% lower in the relaxation-time approximation.", "Our own correction for the longest sound waves, which phono3py's mesh samples poorly, gives 10% of the conductivity.", "The grains' walls are taken to scatter every phonon. The conductivity in grains includes 0.14 W/(m K) of tunnelling, which was calculated again with the walls' scattering added to the modes' widths. The values by axis within one grain include tunnelling.", "Tunnelling isn't calculated again for the mean values without four-phonon scattering and with one isotope of each element, but is held at 0.14 W/(m K).", "By the fitted force constants, the lowest optical mode at Γ is 59 cm⁻¹, with 41% of its kinetic energy on Sb, 38% on Sr and 15% on As; and the lowest mode of the waves that double the cell, at q = (0, 0, 1/2), is 37 cm⁻¹, with 38% of its kinetic energy on Sr, 30% on Sb, 18% on As and 10% on Ca. Under 40 cm⁻¹ the fit can be off by tens of cm⁻¹, and can hide a weak instability. A mode can be low because its atoms are heavy, so these shares needn't show which atom is held most loosely.", "A separate calculation of its harmonic spectrum, by frozen waves, found no imaginary mode at its own wavevectors."]}, "run_times": {"this_property": ["Drawing of randomly displaced supercells: 2 s on 4 vCPUs (AMD EPYC).", "r²SCAN+rVV10 single point, 146 runs: from 5 s (40 atoms, 4 k-points) to 26 s (50 atoms, 2×2×2 k-mesh) on 16 vCPUs (AMD EPYC), summing to 31 min.", "r²SCAN DFPT permittivity and Born charges with their ground state (10 atoms, 80 k-points, further k-points of its own for the field's response): 65 s on 16 vCPUs (AMD EPYC).", "phono3py and FourPhonon, phonon Boltzmann transport with three-phonon scattering and randomly sampled four-phonon processes, after a fit of force constants to given forces (10 atoms, 810 three-phonon q-points): 2.9 min on 16 vCPUs (Intel Xeon).", "Together these used 9.2 vCPU-hours."]}}